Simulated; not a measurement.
{"formula": "Sc4GePTe2", "space_group": "P2/m", "property": "optical response and colour of a metal", "method": {"name": "r²SCAN", "program": "dft", "known_error": "In our tests on 21 metals, its reflectance near 633 nm missed the measured one by 4 percentage points in the median, but by 19 to 28 in copper, TiN and AuAl₂, and in an earlier test by 38 in VN."}, "notes": ["The spectrum is that of independent particles, without local fields or spin–orbit coupling. The free electrons' damping isn't calculated, but taken as 0.1 eV. The transitions between bands are smeared by 0.1 eV, and their lifetimes, which would smooth peaks and dips, are left out.", "A reflectance is a flat surface's at normal incidence, and the colour is that of its mirror reflection in daylight. They and ε are means over polarisations. The film is free-standing and has that mean ε, and the sunlight is AM1.5G. The sphere is far smaller than the wavelength, and a value for a range is a mean over photon energy. The dip is the lowest clear local minimum from 390 to 750 nm, and its place is only rough.", "The lowest plasmon is taken as the first energy at which ε₁ rises through zero with an ε₂ under 2, or under 5 if that zero is sharp. The strongest peak of energy loss can lie far higher. Over 8 eV ε₁ often grazes zero, so the plasmon can be many eV wide, and another zero could have counted. Its energy hasn't been tested against measurement."], "values": {"unscreened_plasma_energy_of_free_electrons_eV": 3.17, "least_unscreened_plasma_energy_over_polarisations_eV": 2.46, "polarisation_of_plasmon_and_onset": "in the direction in which the crystal conducts best", "lowest_plasmon_eV": 16.77, "interband_onset_eV": null, "reflectance_percent": {"450 nm": 36, "550 nm": 36, "633 nm": 42, "650 nm": 42}, "permittivity_at_633_nm": {"ε1": 5.6, "ε2": 13}, "dip_in_reflectance": {"wavelength_nm": 480, "reflectance_percent": 36}, "interband_ε2": {"0.5 eV": 2.1, "0.75 eV": 2.3, "1 eV": 4.7, "1.25 eV": 9.1, "1.5 eV": 12, "2 eV": 12, "3 eV": 11, "5 eV": 8.5}, "colour_CIELAB": {"L*": 67, "a*": 4, "b*": 1, "C*": 4}, "sunlight_absorbed_by_an_opaque_piece_percent": 60, "daylight_through_a_10_nm_film_percent": 39, "width_of_hyperbolic_range_eV": 0.08, "absorption_of_a_small_sphere_in_water_um2_per_um3": {"400 to 700 nm": 13, "700 to 1350 nm": 4.9}, "mean_interband_ε2_from_800_to_2500_nm": 5.9}, "structure": {"cell": {"a": 6.861, "b": 3.961, "c": 7.041, "beta": 108.94}, "sites": [["Sc", "2m", 0.2653, 0, 0.7896], ["Sc", "2n", 0.2402, 0.5, 0.2143], ["Ge", "1a", 0, 0, 0], ["P", "1e", 0.5, 0.5, 0], ["Te", "1f", 0, 0.5, 0.5], ["Te", "1g", 0.5, 0, 0.5]], "relaxed_in": "r²SCAN", "starting_structure": "a calculated one from the Alexandria database"}, "ground_state": {"method": "r²SCAN", "program": "dft", "energy_above_hull_meV_per_atom": 25, "magnetic_order": "none"}, "notes_on_the_results": {"notes": ["The free electrons' plasma energy is 3.17 eV (3.5 along b, 3.4 along a and 2.5 perpendicular to the ab plane). The plasmon is given for light polarised in the direction in which the crystal conducts best. That polarisation's ε₁ first rises through zero at 0.80 eV, but with an ε₂ of 6.1 that is too damped to count as a plasmon. The lowest zero that is sharp, or has little loss, is the plasmon at 16.77 eV.", "Up to 8 eV, the mean ε₂ of the transitions between bands has local peaks of 14 at 1.8 eV and 11 at 4.2 eV. For light polarised in the direction in which the crystal conducts best, the ε₂ of the transitions between bands is already over 1 at 0.3 eV, the lowest energy that is looked at, so no onset is given. But it falls under 1 higher up. Counting only energies below 5 eV, it stays there longest from 0.35 eV, and that stretch ends at 0.60 eV. A clear window, in which it stays under 1 just above the plasmon, is looked for only where the plasmon lies under 5 eV.", "At 633 nm, depending on the polarisation, the reflectance runs from 39 to 44%, a contrast of 6 points by the unrounded values.", "Between 0.5 and 5 eV, a small sphere of it in water absorbs with its most prominent peak at 0.76 eV, where its cross-section for each volume is 9.6 μm² per μm³ and ε is −4.3 + 5.8i for the polarisation that absorbs most. By 5 eV that cross-section has risen further, to 54. The sphere's plasmon needs ε₁ near −3.5 and a small ε₂.", "From 0.65 eV to 0.73 eV the crystal is hyperbolic: ε₁ is negative for one polarisation and positive for another, and in both larger in size than ε₂. The loss matters least at 0.67 eV, where ε is −11 + 6.6i at 3° from a and 4.2 + 2.8i nearly perpendicular to the ab plane. Its lower end is set by the positive ε₁, and just beyond it ε is 2.7 + 3.0i nearly perpendicular to the ab plane. Its upper end is set by the negative ε₁, and just beyond it ε is −5.5 + 5.9i at 4° from a."]}, "run_times": {"this_property": ["r²SCAN single point with independent-particle optics (8 atoms, 336 k-points, 168-point k-mesh for the optics, 121 bands, k·p interpolation between the k-points): 91 s on 4 vCPUs (AMD EPYC)."]}}